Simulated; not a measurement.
{"formula": "TiMn2", "space_group": "Cmcm", "property": "relaxed structure and ground state", "method": {"name": "B3LYP", "program": "dft", "in_general": "The crystal is relaxed with density functional theory in a plane-wave PAW code, using B3LYP, a hybrid functional that was fitted to molecules, with a fifth of exact exchange, with spin. DFT starts from a learned potential's guess (PET-MAD or PET-OMat) where that lies near the starting structure, and from the starting structure too where the guess goes far. A few collinear magnetic orders are tried wherever a moment survives, and the relaxation keeps the starting symmetry unless such an order lowers it. All this is at 0 K, for perfectly ordered crystals, without zero-point energy, spin–orbit coupling, a Hubbard U or long-range dispersion forces. Here r²SCAN relaxes each crystal first and searches its magnetic orders. B3LYP then relaxes it again on a coarser k-mesh, and its energy is corrected to the usual mesh by the change that r²SCAN shows between the two. In HSE06, where we tested it, that leaves an error of about 2 meV per atom in an insulator, and up to 20 in a metal. Where both functionals give a crystal no moments and a gap of over 0.15 eV, and r²SCAN shows that the coarser mesh displaces its structure, that is corrected in the same way.", "caveats": ["In a magnetic alloy or element, B3LYP has several states of the d orbitals, and one of lower symmetry may lie below this one. In our tests in HSE06 one did in four of eight such metals, by 0.04 to 0.21 eV per atom."]}, "notes": ["In a magnetic alloy or element, B3LYP has several states of the d orbitals, and one of lower symmetry may lie below this one. In our tests in HSE06 one did in four of eight such metals, by 0.04 to 0.21 eV per atom.", "B3LYP began from r²SCAN's result, and ran on a coarser k-mesh. Its energy is corrected to the usual mesh by the change that r²SCAN shows between the two, which in a metal leaves it uncertain by 5 to 20 meV per atom."], "values": {"volume_Å3_per_atom": 15.97, "density_g_per_cm3": 5.47, "formation_energy_eV_per_atom": 0.038, "band_gap_eV": 0.0, "magnetic_order": "antiferromagnetic", "net_spin_moment_μB_per_formula_unit": 0.0, "largest_atomic_spin_moment_μB": 3.67}, "structure": {"cell": {"a": 5.29, "b": 8.813, "c": 8.22}, "sites": [["Ti", "8f", 0, 0.3498, 0.0731], ["Mn", "4a", 0, 0, 0], ["Mn", "4c", 0, 0.8277, 0.25], ["Mn", "8g", 0.2467, 0.5919, 0.25]], "relaxed_in": "B3LYP", "starting_structure": "a measured one from the Crystallography Open Database", "before_relaxation": {"space_group": "P6_3/mmc", "cell": {"a": 4.833, "c": 7.938}, "sites": [["Ti", "4f", "1/3", "2/3", 0.064], ["Mn", "2a", 0, 0, 0], ["Mn", "6h", 0.8279, 0.6558, 0.25]]}}, "measured": ["Measured at an unlisted temperature, in space group P6_3/mmc: a = 4.833 Å and c = 7.938 Å (Portugaliae physica 17, 173, 1986; COD 1523418). The relaxed volume is 19.3% larger. The relaxed crystal is less symmetric than the measured one: its cell's shape differs by strains of up to 3.1%, and its atoms are displaced by up to 0.16 Å."], "notes_on_the_results": {"notes": ["Relaxed TiMn₂: space group Cmcm, 12 atoms in the primitive cell, 15.97 Å³ per atom, 5.47 g/cm³", "The crystal began in space group P6_3/mmc with 12 atoms in the primitive cell, and lost some of that symmetry.", "Neighbours: Ti has 12 Mn at 2.89 to 3.14 Å and 4 Ti (2 at 2.91 and 2 at 3.40 Å). Mn1 has 6 Mn (2 at 2.55 and 4 at 2.58 Å) and 6 Ti (4 at 3.02 and 2 at 3.14 Å) [icosahedron]. Mn2 has 6 Mn (2 at 2.45, 2 at 2.55 and 2 at 2.69 Å) and 6 Ti (4 at 3.02 and 2 at 3.08 Å) [icosahedron]. Mn3 has 6 Mn at 2.45 to 2.69 Å and 6 Ti (2 at 2.89, 2 at 3.00 and 2 at 3.01 Å) [icosahedron].", "Formation energy: 0.038 eV per atom, from ω-Ti (space group P6/mmm, ferrimagnetic in the lowest state that our search found in B3LYP, unlike the real metal; B3LYP puts this form 15 meV per atom lower than hcp Ti) and antiferromagnetic δ-Mn (space group Im-3m, not its usual form).", "Magnetism: antiferromagnetic, with no net moment. Spins are opposed in all of the Mn2–Mn3 pairs at 2.45 Å and in all of the Mn1–Mn2 pairs at 2.55 Å. The moments within atomic spheres, whose radii are about 0.4 of each atom's shortest bond and so grow with it, are Ti ±0.76, Mn1 ±3.67, Mn2 ±3.60, Mn3 ±3.53 μB. This order is the lowest that a search in r²SCAN found from 40 collinear starts.", "r²SCAN had relaxed the crystal to 14.18 Å³ per atom.", "Band gap (B3LYP): none, so it is a metal."]}, "run_times": {"this_calculation": ["The learned potential PET-OMat, first guess at the structure, which DFT may not use (12 atoms): 8 s on 4 vCPUs (Intel Xeon).", "r²SCAN single point, 7 runs (12 atoms, spin-polarised): from 26 s to 3.0 min (both of those: 75 k-points) on 4 vCPUs, summing to 7.7 min.", "r²SCAN single point, 4 runs (spin-polarised, light settings): from 57 s (12 atoms, 320 k-points) to 25 min (24 atoms, 160 k-points) on 16 vCPUs, summing to 41 min.", "r²SCAN relaxation, 9 runs (spin-polarised): from 12 s (12 atoms, 320 k-points, 6 steps) to 35 s (24 atoms, 128 k-points, 8 steps) on 16 vCPUs, summing to 3.4 min.", "r²SCAN single point, 12 runs (12 atoms): from 9 s (320 k-points, light settings) to 76 s (245 k-points, spin-polarised, light settings) on 4 vCPUs (Intel Xeon), summing to 7.5 min.", "r²SCAN single point, 29 runs (spin-polarised): from 8 s to 74 s (both of those: 12 atoms, 320 k-points, light settings) on 16 vCPUs, summing to 15 min.", "B3LYP single point, 2 runs (24 atoms, 54 k-points, spin-polarised): 13 to 18 min each on 32 vCPUs (AMD EPYC).", "B3LYP single point, 2 runs (12 atoms, 108 k-points, spin-polarised): 2.6 to 6.3 min each on 16 vCPUs (AMD EPYC).", "B3LYP relaxation (24 atoms, 54 k-points, spin-polarised, 6 steps): 44 min on 32 vCPUs (AMD EPYC).", "B3LYP relaxation, 2 runs (12 atoms, spin-polarised, 6 steps): 23 min (75 k-points) and 26 min (108 k-points) on 16 vCPUs (Intel Xeon).", "Together these used 72 vCPU-hours."]}}